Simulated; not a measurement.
{"formula": "RbPaI6", "space_group": "C2/m", "property": "effective masses", "method": {"name": "r²SCAN+rVV10 without spin–orbit coupling or phonons, as the bare bands' conductivity masses, averaged over each edge's carriers at 300 K", "program": "The DFT code and BoltzTraP2 26.3.1"}, "notes": ["A carrier's mass is the harmonic mean over directions.", "The distance to the next band is the least at one k-point, among the states within 0.1 eV of the edge.", "A density-of-states mass gives the effective density of states at 300 K, and can lie under the conductivity mass where a band isn't parabolic.", "Values are capped at 50 mₑ. A heavier mass is only rough, and the interpolation's noise can make it far too light.", "In reality an actinide's 5f bands are much changed by spin–orbit coupling and by correlation, which are left out, so the figures for any edge that is made of them are only a rough guide.", "Coordinates of k are in the reciprocal axes of the conventional cell.", "The remaining notes are on the crystal's structure and ground state.", "Few compounds of Pa have been made, so a missing competing phase is likelier than usual.", "Where empty 5f levels set the gap, that in r²SCAN+rVV10 can be far narrower than a hybrid functional's, and we haven't tested it against measurement.", "With spin–orbit coupling a gap in r²SCAN+rVV10 is usually too narrow, so it needn't be nearer the real one than the gap without."], "caution": "Some of these results are doubtful; see the notes after them.", "values": {"electron_mass_mₑ": "over 50", "electron_masses_by_direction_mₑ": {"at 2° from c": "over 50", "along b": "over 50", "at 2° from the normal to the bc plane": "over 50"}, "electron_density_of_states_mass_mₑ": 29, "effective_density_of_conduction_states_at_300_K_per_cm3": 3.8e+21, "conduction_bottom_at": "zone-boundary point k = (0, 1, 0.5)", "distance_to_the_next_conduction_band_eV": 0.13, "hole_mass_mₑ": 1.1, "hole_masses_by_direction_mₑ": {"along b": 0.64, "at 5° from [10−1]": 1.3, "at 18° from [101]": 3.3}, "hole_density_of_states_mass_mₑ": 1.4, "effective_density_of_valence_states_at_300_K_per_cm3": 4.1e+19, "valence_top_at": "Γ", "distance_to_the_next_valence_band_eV": 0.44}, "structure": {"cell": {"a": 9.03, "b": 11.819, "c": 7.258, "beta": 104.05}, "sites": [["Rb", "2a", 0, 0, 0], ["Pa", "2d", 0, 0.5, 0.5], ["I", "4i", 0.2174, 0, 0.6299], ["I", "8j", 0.1258, 0.3246, 0.781]], "relaxed_in": "r²SCAN+rVV10", "starting_structure": "a calculated one from the Alexandria database"}, "ground_state": {"method": "r²SCAN+rVV10", "program": "dft", "energy_above_hull_meV_per_atom": 0, "magnetic_order": "none"}, "notes_on_the_results": {"notes": ["Electrons, whose edge lies at the zone-boundary point k = (0, 1, 0.5): 610 mₑ at 2° from c, 1200 along b and 1500 at 2° from the normal to the bc plane, with a harmonic mean of 960. Their density-of-states mass, with all bands and valleys, is 28.6 mₑ. At the edge's own wavevector, the next band lies 0.25 eV higher. Among the states within 0.1 eV of the edge, that vertical distance falls to about 0.13 eV.", "HSE06 puts the conduction bottom at Γ, so the electrons' masses may differ from these.", "With spin–orbit coupling the conduction bottom is at Γ, so the electrons' masses may differ from these.", "The remaining notes are on the crystal's structure and ground state.", "The crystal's strongest bonds, judged by their lengths, formed layers before its relaxation, and now form a three-dimensional network."], "on_the_method": {"known_error": "We have no test on bands as narrow as its electrons', whose masses depend strongly on the functional, and whose real carriers often hop as small polarons."}}, "run_times": {"this_property": ["r²SCAN+rVV10 single point with band energies, 5 runs (8 atoms, 24 k-points): from 6 s (bands at 46 k-points) to 34 s (bands at 320 k-points) on 16 vCPUs (Intel Xeon), summing to 1.9 min.", "BoltzTraP2, band interpolation and Boltzmann transport (8 atoms, 9 bands, 513 irreducible k-points): 6 s on 4 vCPUs (AMD EPYC).", "Together these used 30 vCPU-minutes."]}}